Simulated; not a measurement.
{"material": "amorphous Sb₃₉Se₆₁", "nominal_atomic_percent": {"Sb": 39.0, "Se": 61.0}, "how_its_cells_were_made": "A learned potential (a NEP) cooled 6 melts of about 100 atoms (starting temperature 1200 K) at 0.7 K/ps, under 0.3 GPa, and another, PET-MAD, annealed them. VASP, in r²SCAN+rVV10 without spin, then relaxed each glass's atoms and volume at 0 K. The melts were cooled under a load, which was chosen to bring six trial glasses near their measured densities. So fast a quench leaves more disorder than a real glass has, and the composition may really crystallise or unmix.", "remarks": ["Some of these results are doubtful; see the notes after them."], "cell": "Number 5 of 5. One cell's values scatter about the glass's.", "atoms_in_the_cell": {"Sb": 38, "Se": 60}, "structure": {"method": "A learned potential's quench, last relaxed in r²SCAN+rVV10 by our DFT code.", "cubic_cell_side_angstrom": 14.415, "positions_angstrom": {"Sb": [[13.05, 11.26, 10.3], [13.77, 5.83, 7.37], [11.97, 10.37, 13.8], [4.53, 4.28, 10.91], [6.58, 11.27, 1.01], [9.48, 12.97, 12.25], [3.43, 1.21, 13.69], [10.14, 1.47, 6.26], [2.73, 12.44, 11.36], [3.9, 11.37, 7.75], [11.69, 8.6, 7.07], [5.94, 14.41, 8.15], [6.8, 7.31, 2.9], [3.0, 10.06, 14.38], [7.5, 4.04, 5.51], [4.46, 6.29, 14.16], [7.62, 4.71, 13.47], [2.54, 0.19, 2.86], [2.86, 3.47, 7.86], [3.12, 7.66, 6.49], [8.77, 10.77, 4.64], [7.78, 0.54, 0.53], [0.05, 2.59, 1.2], [1.53, 14.21, 8.29], [10.31, 6.14, 1.61], [6.19, 0.51, 4.32], [8.39, 2.66, 10.05], [0.92, 11.45, 5.53], [8.13, 6.4, 8.99], [0.71, 7.18, 3.5], [12.12, 11.73, 2.96], [0.74, 3.01, 11.25], [4.3, 8.41, 11.01], [13.35, 0.62, 4.45], [3.92, 4.49, 3.84], [11.6, 3.61, 12.36], [13.91, 6.5, 14.4], [10.04, 8.78, 10.84]], "Se": [[1.31, 2.21, 3.85], [4.12, 12.02, 1.41], [3.89, 13.71, 4.88], [8.25, 7.58, 0.77], [13.09, 4.97, 1.92], [13.27, 10.12, 4.7], [4.49, 1.69, 1.6], [5.54, 2.42, 6.09], [6.14, 7.16, 12.32], [10.82, 1.88, 10.56], [1.34, 0.09, 0.42], [0.18, 8.65, 1.34], [2.15, 10.6, 9.57], [6.79, 13.22, 13.3], [6.87, 2.4, 12.59], [8.81, 2.23, 4.12], [0.59, 14.02, 10.68], [11.06, 7.0, 9.09], [10.29, 9.83, 2.81], [2.22, 5.17, 9.78], [3.96, 1.95, 9.92], [12.26, 2.72, 5.61], [4.75, 8.23, 1.46], [10.61, 10.9, 9.39], [1.14, 11.38, 13.11], [12.05, 6.51, 5.51], [7.8, 13.03, 2.48], [12.48, 1.17, 2.05], [8.99, 6.89, 4.54], [13.91, 13.07, 7.15], [2.54, 7.4, 12.72], [9.4, 10.55, 13.33], [0.8, 12.57, 3.16], [9.37, 3.66, 7.51], [6.51, 9.96, 3.66], [9.5, 3.84, 0.64], [7.25, 13.39, 6.1], [13.41, 1.82, 13.08], [11.41, 7.19, 13.89], [5.69, 12.13, 9.43], [4.77, 10.54, 12.47], [5.8, 5.11, 8.76], [10.22, 0.04, 14.22], [5.14, 9.23, 7.2], [5.07, 6.41, 5.25], [1.34, 5.16, 5.83], [8.56, 8.45, 6.19], [6.23, 4.58, 2.57], [11.08, 13.33, 4.67], [2.39, 3.59, 13.31], [9.19, 5.45, 11.36], [14.29, 8.38, 7.8], [12.34, 12.67, 12.43], [2.51, 8.94, 4.31], [7.6, 8.84, 9.68], [13.46, 4.98, 11.12], [2.34, 5.63, 2.07], [8.18, 0.15, 9.4], [12.95, 9.05, 11.76], [0.61, 2.16, 7.77]]}}, "density": {"method": "The volume that VASP's r²SCAN+rVV10 gave after the learned potential's quench.", "known_error": "It was about 4% under the measured density in 32 chalcogenide glasses and films.", "g_per_cm3": 5.19}, "thermal_conductivity": {"method": "Calculated by the harmonic theory of Allen and Feldman, in r²SCAN+rVV10 without spin, by our plane-wave PAW DFT code. That relaxed the cell's atoms again at its volume, to 0.003 eV/Å, and found its force constants by perturbation theory, at 300 eV and Γ. They were interpolated to 4×4×4 wavevectors. The long-ranged forces of the Born charges are left out in this cell, where the filled and empty levels at that k-point, which may be a defect's, lie within 0.5 eV, and the levels there are smeared by 0.05 eV. A mode's diffusivity sums its couplings to the others by the heat flux, and we gave that sum's delta function a Gaussian's standard deviation of 0.34 meV, which is four spacings of the lower half of the modes. The modes have Bose–Einstein statistics, and the structure is frozen at every temperature. Anharmonicity, the long free paths of sound waves, any electrons' heat and a film's interfaces are left out.", "known_error": "It usually reads low, and it failed its check on changes. For about 35 chalcogenide glasses and films at room temperature, it gave a median of about 0.75 of the measured value, and 0.6 to 1.15 for eight in ten. Most bulk selenides read about 0.7, as did Ge₂Sb₂Te₅, the best-measured film, while one laboratory's films and two Te-rich glasses mostly read high. It followed the changes among bulk Ge–Ga–Se glasses, but among like tellurides it did worse than assuming none. Other temperatures are unchecked, and many such glasses soften or crystallise below 600 K.", "at_300_k_w_per_m_k": 0.178, "along_x_y_and_z_at_300_k_w_per_m_k": [0.194, 0.164, 0.175], "by_temperature_w_per_m_k": {"100 K": 0.158, "150 K": 0.169, "200 K": 0.174, "250 K": 0.176, "300 K": 0.178, "400 K": 0.179, "500 K": 0.18, "600 K": 0.18}}, "notes_on_the_results": {"remarks": ["1 of the 6 melts ended with crystallites or stacked layers, and is left out."]}, "run_times": ["r²SCAN+rVV10 relaxation, perturbation theory and Allen–Feldman sums in our DFT code (98 atoms): 873 s on 16 vCPUs (AMD EPYC)."]}